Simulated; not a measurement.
{"formula": "KTaO3", "space_group": "Pm-3m", "property": "the band gap in LAK, TASK, mTASK or HLE17, semilocal stand-ins for a hybrid", "method": {"name": "a meta-GGA made for gaps, starting from the crystal as relaxed in r²SCAN", "program": "VASP 6.6.1", "settings": {"functional": "mTASK"}, "run_in": "mTASK", "in_general": "Each meta-GGA is self-consistent on the ground state's structure and magnetic order, without spin–orbit coupling. In our tests against measured gaps, mean errors for s–p semiconductors and wide-gap insulators were: TASK +0.1 and −0.5 eV, mTASK +0.4 and +0.5, LAK −0.2 and −2.4, HLE17 −0.3 and −1.7, and r²SCAN −0.6 and −2.5. All were low for oxides with empty d shells, and TASK averaged −0.7 in oxides and fluorides. VASP gives the levels, and our own scripts find the band edges. Any check in GPAW calls Libxc through a wrapper of our own for LAK and HLE17, and makes some of its PAW files afresh."}, "values": {"band_gap_in_mTASK_in_eV": 3.31, "excess_of_the_least_direct_gap_over_the_band_gap_in_mTASK_in_eV": 0.59}, "structure": {"cell": {"a": 3.99}, "sites": [["K", "1a", 0, 0, 0], ["Ta", "1b", 0.5, 0.5, 0.5], ["O", "3c", 0, 0.5, 0.5]], "relaxed_in": "r²SCAN", "starting_structure": "a measured one from the Crystallography Open Database"}, "notes_on_the_results": {"notes": ["Band gap in mTASK, by VASP, on the structure that r²SCAN gave: 3.31 eV, indirect, from R to Γ. The least direct gap is 3.90 eV, at Γ.", "Band gap in r²SCAN itself, by our DFT code in the ground state: 2.62 eV, indirect, from R to Γ."]}, "run_times": {"this_calculation": ["VASP, mTASK ground state and band-edge search (5 atoms, 128 k-points): 31 s on 16 vCPUs (AMD EPYC)."]}}